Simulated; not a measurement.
{"formula": "Ni(H3PO4)2(H2PO4)2", "space_group": "P-1", "property": "orbital make-up of the electronic states", "method": {"name": "r²SCAN+U+rVV10 (U = 2.4 eV on Ni), with Löwdin's projections of the states", "program": "our DFT code", "known_error": "In our tests on eleven compounds of Cr to Ni, VASP's U, which acts on other orbitals than our DFT code's, gave the d states 1 to 9 points more of the valence edge, in one made the lowest empty state another band's, and moved the d states' centre up by up to 0.4 eV and the anion's p down by up to 0.6 in the five where those were compared, while another choice of orbitals often changes a share by 10 to 60% of itself."}, "notes": ["Our DFT code projects the states on free atoms' orbitals, made orthogonal by Löwdin's method, and our own script averages over energy, so counts and shares are approximate.", "A shell's centre is the mean energy of the middle 80% of its filled states, over all its element's atoms, and its marks are the means around their 10% and 90% points. Its count includes its share of the bonds, so a formally empty shell has one too.", "What a shell has below the lowest energy that is counted, as in the 2s bands of N, O and F, is left out, so its count can be short.", "Energies are from the valence-band top, and states are counted down to −12 eV. A shell may have gaps between its marks, so its centre is a mean and needn't be a level. Weight in a distant band can pull a mark far out, and the centre too.", "The U lowers the filled states of the shell that it acts on and raises the empty ones, so these figures depend on its size.", "The shares of the highest filled and the lowest empty state are means over any states that are degenerate with them. Those within 0.3 eV can differ, since a flatter band nearby can outweigh that state.", "The rest of the states lies in shells that aren't named, such as most elements' outer s, or in no orbital, as between the atoms. Most metals' empty p shells aren't projected on, so their neighbours' counts and shares take in part of that weight.", "The remaining notes are on the crystal's structure and ground state.", "In our tests on oxides of divalent Mn or Ni, the gap in r²SCAN with a U was mostly too narrow, by up to 1.8 eV.", "r²SCAN+U+rVV10 can choose the wrong magnetic order, or give one to a crystal that really has none."], "caution": "The crystal's structure or ground state is in some doubt; see the notes after the results.", "values": {"filled_shells": {"Ni 3d": {"electrons_per_atom": 8.2, "centre_eV": -1.78, "lower_mark_eV": -4.5, "upper_mark_eV": -0.2}, "H 1s": {"electrons_per_atom": 0.4, "centre_eV": -7.63, "lower_mark_eV": -9.6, "upper_mark_eV": -4.4}, "P 3p": {"electrons_per_atom": 1.1, "centre_eV": -5.67, "lower_mark_eV": -8.0, "upper_mark_eV": -2.7}, "O 2p": {"electrons_per_atom": 5.0, "centre_eV": -3.33, "lower_mark_eV": -7.8, "upper_mark_eV": -0.8}}, "shares_within_0.3_eV_of_the_valence_band_top_percent": {"O 2p": 62, "Ni 3d": 35, "P 3p": 1, "the rest": 2}, "shares_within_0.3_eV_of_the_conduction_band_bottom_percent": {"Ni 3d": 86, "O 2p": 7, "P 3p": 2, "the rest": 5}, "shares_of_the_highest_filled_state_percent": {"O 2p": 75, "Ni 3d": 22, "P 3p": 1, "the rest": 2}, "shares_of_the_lowest_empty_state_percent": {"Ni 3d": 87, "O 2p": 6, "P 3p": 2, "the rest": 5}, "other_spins_edge_below_the_valence_band_top_eV": 0.04, "other_spins_edge_above_the_conduction_band_bottom_eV": 1.24, "top_and_bottom_have_opposite_spins": true}, "structure": {"cell": {"a": 5.201, "b": 7.097, "c": 7.968, "alpha": 100.37, "beta": 97.33, "gamma": 92.69}, "sites": [["Ni", "1a", 0, 0, 0], ["H", "2i", 0.011, 0.6338, 0.7633], ["H", "2i", 0.2265, 0.1325, 0.5741], ["H", "2i", 0.3505, 0.3187, 0.9621], ["H", "2i", 0.3645, 0.9107, 0.2643], ["H", "2i", 0.4023, 0.423, 0.3568], ["P", "2i", 0.0498, 0.3241, 0.752], ["P", "2i", 0.4316, 0.8281, 0.7712], ["O", "2i", 0.0991, 0.4971, 0.2718], ["O", "2i", 0.1034, 0.2326, 0.5667], ["O", "2i", 0.1056, 0.8158, 0.1715], ["O", "2i", 0.1579, 0.8191, 0.8177], ["O", "2i", 0.3116, 0.3952, 0.8681], ["O", "2i", 0.3499, 0.1636, 0.0818], ["O", "2i", 0.442, 0.6483, 0.6263], ["O", "2i", 0.4662, 0.0096, 0.6862]], "relaxed_in": "r²SCAN+U+rVV10 (U = 2.4 eV on Ni)", "starting_structure": "a guess, made by putting other elements into another crystal's structure, and relaxing or resizing it with learned potentials"}, "ground_state": {"method": "r²SCAN+U+rVV10", "program": "our DFT code", "energy_above_hull_meV_per_atom": 0, "magnetic_order": "ferromagnetic", "kind_of_order_is_decided_in_this_method": false}, "notes_on_the_results": {"notes": ["The remaining notes are on the crystal's structure and ground state.", "The magnetic order is undecided, since the lowest states are too close to rank with confidence."]}, "run_times": {"this_property": ["Our DFT code, r²SCAN+U+rVV10 single point with density of states (31 atoms, 80 k-points, 616-point k-mesh for the density of states, spin-polarised): 3.1 min on 16 vCPUs (Intel Xeon)."]}}